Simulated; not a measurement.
{"formula": "ReB4", "space_group": "P6_3/mmc", "property": "relaxed structure and ground state", "method": {"name": "BEEF-vdW", "program": "VASP 6.6.1", "in_general": "The crystal is relaxed with density functional theory in VASP, a plane-wave PAW code, using BEEF-vdW, a nonlocal van der Waals functional that was trained on molecules, solids and surfaces, with spin. DFT starts from a learned potential's guess (PET-MAD or PET-OMat) where that lies near the starting structure, and from the starting structure too where the guess goes far. A few collinear magnetic orders are tried wherever a moment survives, and the relaxation keeps the starting symmetry unless such an order lowers it. All this is at 0 K, for perfectly ordered crystals, without zero-point energy, spin–orbit coupling or a Hubbard U. VASP gives the energies, forces and stresses, and our own optimiser moves the atoms and the cell, with the stress corrected for the finite cutoff."}, "structure": {"cell": {"a": 2.935, "c": 10.841}, "sites": [["Re", "2c", "1/3", "2/3", 0.25], ["B", "4f", "1/3", "2/3", 0.0421], ["B", "4f", "1/3", "2/3", 0.615]], "relaxed_in": "BEEF-vdW", "starting_structure": "a guess, made by putting its elements into the structure of WB4 from the Open Quantum Materials Database", "before_relaxation": {"space_group": "P6_3/mmc", "cell": {"a": 2.951, "c": 10.999}, "sites": [["Re", "2c", "1/3", "2/3", 0.25], ["B", "4f", "1/3", "2/3", 0.0454], ["B", "4f", "1/3", "2/3", 0.6109]]}}, "values": {"volume_Å3_per_atom": 8.09, "density_g_per_cm3": 9.42, "formation_energy_eV_per_atom": -0.179, "band_gap_eV": 0.0, "magnetic_order": "none"}, "notes_on_the_results": {"notes": ["Relaxed ReB₄: space group P6_3/mmc, 10 atoms in the primitive cell, 8.09 Å³ per atom, 9.42 g/cm³", "Neighbours: Re has 8 B (6 at 2.24 and 2 at 2.25 Å) and 6 Re at 2.93 Å. B1 has 7 B (1 at 1.70, 3 at 1.87 and 3 at 1.92 Å) and 1 Re at 2.25 Å. B2 has 4 B (1 at 1.70 and 3 at 1.87 Å) and 3 Re at 2.24 Å.", "Formation energy: −0.179 eV per atom, from hcp Re (space group P6_3/mmc) and α-rhombohedral B (space group R-3m).", "Magnetism: no moments survive from a start with parallel spins.", "Band gap (BEEF-vdW): none, so it is a metal. The density of states at the Fermi level, averaged over about 0.1 eV, is 0.20 per eV per atom."]}, "run_times": {"this_calculation": ["The learned potential PET-MAD, first guess at the structure, which DFT may not use (10 atoms): 10 s on 4 vCPUs (AMD EPYC).", "VASP, BEEF-vdW single point, 2 runs (10 atoms): 33 s (72 k-points, spin-polarised, light settings) and 61 s (784 k-points) on 16 vCPUs (Intel Xeon).", "The learned potential PET-OMat, finite-difference Hessian to precondition DFT's relaxation, 2 runs (10 atoms): 8 to 10 s each on 4 vCPUs (AMD EPYC).", "VASP, BEEF-vdW relaxation, 2 runs (10 atoms, 4 steps): 83 s (300 k-points) and 3.0 min (784 k-points) on 16 vCPUs.", "VASP, BEEF-vdW single point with band energies (10 atoms, 676 k-points, bands at 125 k-points): 2.8 min on 16 vCPUs (AMD EPYC).", "Together these used 2.4 vCPU-hours."]}}